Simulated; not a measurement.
{"formula": "RhAsP", "space_group": "P2_1/c", "property": "spin–orbit splittings at the band edges", "method": {"name": "r²SCAN with spin–orbit coupling", "program": "dft", "known_error": "In our tests on 11 semiconductors with no atom heavier than tellurium, r²SCAN's split-off energies were typically 5% under the measured ones (in Carrier and Wei, arXiv:cond-mat/0403409), while its gaps are usually too narrow, and its spin splittings have had only one test against measurement (Sakano et al., arXiv:1205.3005)."}, "notes": ["The bands, and so the gap, were made self-consistent with spin–orbit coupling, with no atom moved.", "The crystal has an inversion, which with time reversal keeps every level twofold, so no band's spins are split.", "Coordinates of k are in the reciprocal axes of the conventional cell."], "caution": "The crystal's structure or ground state is in some doubt; see the notes after the results.", "values": {"r²SCAN_gap_without_the_coupling_eV": 0.23, "r²SCAN_gap_with_the_coupling_eV": 0.23, "valence_top_at": "zone-boundary point k = (0.5, 0, 0)", "conduction_bottom_at": "near k = (0, 0, 0.17)", "valence_spin_splitting_meV": 0, "valence_spin_splitting_coefficient_α_eV_Å": 0, "conduction_spin_splitting_meV": 0, "conduction_spin_splitting_coefficient_α_eV_Å": 0}, "structure": {"cell": {"a": 5.92, "b": 5.962, "c": 6.033, "beta": 113.78}, "sites": [["Rh", "4e", 0.2382, 0.0067, 0.2139], ["As", "4e", 0.1673, 0.6243, 0.3114], ["P", "4e", 0.3435, 0.1254, 0.6265]], "relaxed_in": "r²SCAN", "starting_structure": "a guess, made by putting other elements into another crystal's structure, and relaxing or resizing it with learned potentials"}, "ground_state": {"method": "r²SCAN", "program": "dft", "energy_above_hull_meV_per_atom": 43, "magnetic_order": "none"}, "notes_on_the_results": {"notes": ["Without the coupling, neither edge is a threefold level that lies clear of the other bands, so no split-off energy is given.", "The remaining notes are on the crystal's structure and ground state.", "Another structure of this formula, one from Alexandria in space group P2_1, lies 31 meV per atom below the crystal.", "In r²SCAN, a gap as narrow as this crystal's is often half the real one, or less."]}, "run_times": {"this_property": ["r²SCAN+SOC single point with band energies (12 atoms, 72 k-points, with a search for the band edges over many further k-points): 21 s on 16 vCPUs (AMD EPYC)."]}}